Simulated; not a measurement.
{"formula": "La2MgCrO6", "space_group": "P-1", "property": "refractive index and optical absorption", "method": {"name": "r²SCAN+U by independent particles, moved to HSE06's gap, without excitons, local fields, phonons or spin–orbit coupling", "program": "dft", "known_error": "We have no test on magnets, and in our tests on 54 other crystals with direct gaps over 1.2 eV, it missed the refractive index measured below the gap by 3% on average."}, "notes": ["The onsets share the error of HSE06's gap. In our tests on 44 magnetic insulators of 3d metals, HSE06 missed the measured gap, mostly an edge of absorption, by 0.7 eV on average, and was usually too wide.", "The remaining notes are on the crystal's structure and ground state.", "r²SCAN+U can choose the wrong magnetic order, or give one to a crystal that really has none.", "With a U, an order of the d orbitals can distort a crystal far more than it really does."], "caution": "Some of these results are doubtful; see the notes after them.", "values": {"refractive_index_at_long_wavelengths": 2.17, "electronic_permittivity": 4.7, "refractive_index_at_589_nm": 2.24, "refractive_index_at_589_nm_by_polarisation": {"at 38° from c": 2.13, "at 25° from a": 2.29, "at 27° from b": 2.31}, "birefringence_at_long_wavelengths": 0.14, "birefringence_at_589_nm": 0.188, "abbe_number": null, "onset_of_direct_absorption_at_1_per_μm_eV": 3.16, "onset_above_band_gap_eV": 0.72, "onset_of_direct_absorption_at_10_per_μm_eV": 3.49, "direct_absorption_at_589_nm_per_μm": 0, "efficiency_of_an_ideal_solar_cell_0.5_μm_thick_by_direct_absorption_percent": 6.7}, "structure": {"cell": {"a": 5.44, "b": 5.469, "c": 5.502, "alpha": 60.39, "beta": 60.67, "gamma": 89.81}, "sites": [["La", "2i", 0.2437, 0.743, 0.5056], ["Mg", "1a", 0, 0, 0], ["Cr", "1e", 0.5, 0.5, 0], ["O", "2i", 0.2147, 0.2995, 0.0047], ["O", "2i", 0.2215, 0.2982, 0.4896], ["O", "2i", 0.334, 0.8133, 0.9313]], "relaxed_in": "r²SCAN+U (U = 1 eV on Cr)", "starting_structure": "a calculated one from the Materials Project"}, "ground_state": {"method": "r²SCAN+U", "program": "dft", "energy_above_hull_meV_per_atom": 0, "magnetic_order": "antiferromagnetic"}, "notes_on_the_results": {"notes": ["Every transition is moved up by 1.61 eV, which makes the least direct gap 2.45 eV, as in HSE06. That is also its band gap.", "The transition across r²SCAN+U's least direct gap is forbidden or nearly so: its Kane energy 2|p|²/m is under 0.01 eV. No transition at that point up to 3.0 eV higher has a mean Kane energy of 1 eV.", "Direct absorption that is under 1 per μm, but can still matter in a thick piece, begins at the least direct gap of 2.45 eV.", "Some polarisation reaches 1 per μm at 2.61 eV, and at 3.62 eV all of them do, a spread of 1.01 eV. The first polarisation lies at 8° from b and the last at 41° from c, 81° apart. In between, the strongest absorption falls back to 1.4 per μm, at 3.10 eV.", "Up to 9 eV, the mean ε₂, smoothed by 0.1 eV, has peaks of 1.6 at 3.6 eV, 1.3 at 4.4 eV, 1.5 at 5.4 eV and 5.8 at 7.5 eV.", "The mean index rises by 0.0802 from 656 to 486 nm, for an Abbe number of 15.5, which doesn't count, since the crystal absorbs at or near those wavelengths.", "Sunlight (AM1.5G) offers 6.9 mA/cm² above the band gap of 2.45 eV, of which a film 500 nm thick on a mirror, with no reflection at its front, absorbs 3.4. With only the radiative loss of a perfect absorber with that gap, a film's efficiency would be 6.7%. That is as uncertain as the absorption near the edge.", "The shift exceeds the gap that it corrects, so the strength of the absorption near the edge is uncertain. Where that absorption is strong, the index is uncertain too, even at long wavelengths. In a magnet one shift for all transitions is crude, and those within an ion's own shell, which colour many such crystals, are missing. r²SCAN+U misplaces the f levels of La, so the transitions from or to them are unreliable.", "The remaining notes are on the crystal's structure and ground state.", "The crystal's relaxation began in space group R-3 with 10 atoms in the primitive cell, and didn't keep that symmetry.", "In our tests on oxides of tetravalent or pentavalent Cr, so narrow a gap in r²SCAN with a U was typically a quarter of HSE06's. So it may be several times too narrow, though the only one that we could set against measurement was too wide."]}, "run_times": {"this_property": ["HSE06 single point with band energies (20 atoms, 32 k-points, bands at 3 k-points, spin-polarised): 56 s on 16 vCPUs (AMD EPYC).", "r²SCAN+U single point with independent-particle optics (20 atoms, 196 k-points, 194 bands, k·p interpolation between the k-points, spin-polarised): 2.1 min on 16 vCPUs (AMD EPYC).", "r²SCAN+U single point with independent-particle optics (20 atoms, 196 k-points, 1 k-point for the optics, 84 empty bands, spin-polarised): 60 s on 16 vCPUs (AMD EPYC).", "Together these used 64 vCPU-minutes."]}}